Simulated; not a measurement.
{"material": "amorphous SiO₂/largely crystalline HfO₂ with an oxide layer of Hg, at 10.9×10¹⁴ cations/cm²", "family": "thinner and thicker dipole layers between amorphous silica and largely crystalline hafnia", "design": {"dopant": "Hg", "codopant": null, "share": 50, "cations": 12}, "added_cations_1e14_per_cm2": {"Hg": 10.88}, "method": "Learned potentials made this structure. NEP89 quenched the two films, and PET-MAD relaxed them, and then, with every mass set to 25 u, melted the middle of the stack at 5000 K, held it at 3200 K for 4.5 ps, cooled it to 1400 K in 9 ps and then to 100 K, and relaxed it. r²SCAN at 500 eV (PAW, Γ point, dipole correction) then relaxed it for up to 12 steps, towards 0.12 eV/Å. Atoms tagged 0 stayed where the potentials put them, and those tagged 2 moved as one body. The undoped stacks' and crystalline oxides' values were calculated beforehand in the DFT code, with the same PAW files. A threshold shift is the vacuum step of a blank, which is the same stack with a layer of HfO₂, less this stack's. The blank's layer has as many cations as this one. What HSE06 adds to the blank is taken from a blank with eight. No cell was tested for whether bonds still join the silica to the hafnia.", "check_against_measurements": "At this dose the method failed its check. With La, Al and Y, mean shifts from the blank were 0.37 V off, where predicting no shift gives 0.29, though the three came out in the measured order. From the stack with no layer, which wasn't the check's zero, they were 0.20 V off. The measured values were interpolated or scaled from other doses, and the other elements and quantities are unchecked at this one. No measured shift was compared for Hg.", "limits": "There is no silicon channel, gate metal or fixed charge, and the layer was put at the interface by hand. The potentials have no explicit long-range electrostatics. PET-MAD's energies favour large dipoles more than r²SCAN's do, so it probably exaggerates differences between layers. The slab's free faces can set its gap. The melt's height is fixed by an assumed volume for each oxide, which the added thickness mostly repeats.", "note": "This is one small glass. Its step scatters from glass to glass by 0.6 to 1.2 V, depending on the layer, so only the mean of many is a prediction. A state's shares are as the DFT code divides it among the atoms, and another division would give other shares.", "zero_of_the_shifts": "The blank only adds HfO₂ to HfO₂, which should shift nothing, yet its vacuum step lies 0.41 ± 0.05 V from that of the stack with no layer, for an unknown cause. So the zero of these shifts is unsure by about that much, and those from the blank were mostly more negative than the measured ones.", "left_out_of_the_mean_because": "the gap was under 0.2 eV", "r2SCAN": {"vacuum_step_hafnia_less_silica_eV": -1.046, "slab_gap_eV": 0.005, "highest_filled_state_shares": {"O": 0.82, "Si": 0.0, "Hf": 0.03, "Hg": 0.15}, "lowest_empty_state_shares": {"O": 0.87, "Si": 0.03, "Hf": 0.0, "Hg": 0.1}, "threshold_shift_V": -0.293, "largest_force_left_eV_per_angstrom": 0.171, "dopants": {"Hg": {"effective_coordination_number": 3.35, "oxygen_bond_angstrom": 2.22, "share_of_its_oxygens_on_Si": 0.46, "share_of_its_oxygens_on_Hf": 0.39}}, "Si_O_Si_bridges": 44, "oxygens_on_one_Si": 8, "O_O_bonds": 0}, "structure_from_the_learned_potentials": {"cell_angstrom": [10.5, 10.5, 30.0], "elements": "O O O O O O O O O O Si O O Si O Si O Si Si Si O O Si O Si Si O O O O O O O O O Si Si Si Si O O O O Si Si Si Si O O O O O O Si O Si Si Si O Si Si O O O Si O O O O O O O Hf O O Hf O O O Hf Hf O Hf O Hf Hf Hf Hf O Hf O O Hf O O O Hf Hf Hf O O O O O O O O O O O O Hf Hf O Hf Hf O O O Hf O O Hf O O O O O Hf O O O O O O Hf O O Hf O O O O Hf Hg Hg Hg Hg Hg Hg Hg O O O O O Hg Hg O O O Hg O Hg Hg O O O", "tags": "000000101001100110010111001110000001011111110011010100101011101010111111111211222211112211212122112222211112221211221211111121212122122122112222111111111111111111111111", "positions_angstrom": [[5.554, 1.892, 6.087], [6.562, 4.452, 5.579], [10.26, 9.547, 7.525], [0.335, 1.472, 8.643], [4.855, 10.169, 7.452], [3.696, 0.195, 5.111], [1.389, 7.153, 14.306], [0.95, 10.071, 5.198], [4.093, 6.898, 10.906], [6.982, 8.707, 7.553], [5.445, 3.518, 6.381], [6.22, 7.695, 12.246], [4.674, 0.746, 11.42], [2.313, 3.588, 6.015], [0.058, 5.784, 7.79], [4.293, 6.379, 9.387], [5.232, 5.28, 12.859], [0.138, 5.9, 6.176], [1.889, 1.726, 8.247], [7.498, 8.671, 12.334], [4.656, 7.613, 8.357], [2.751, 5.711, 9.017], [4.911, 6.758, 12.323], [9.821, 6.186, 13.056], [2.177, 0.62, 5.571], [10.296, 10.442, 8.853], [7.769, 8.926, 13.91], [2.95, 9.665, 10.367], [6.554, 1.507, 9.909], [8.821, 9.131, 5.494], [3.919, 3.954, 5.924], [5.776, 3.847, 7.971], [0.394, 7.495, 5.826], [2.238, 0.575, 7.18], [6.264, 9.827, 5.311], [6.073, 0.234, 10.737], [7.304, 8.705, 5.939], [3.15, 0.712, 10.842], [1.123, 6.252, 9.039], [1.515, 8.043, 11.839], [8.799, 0.54, 9.361], [8.23, 5.43, 11.08], [7.136, 10.18, 11.833], [2.212, 7.009, 12.893], [7.601, 5.665, 6.022], [6.919, 4.729, 8.775], [7.804, 1.834, 8.894], [7.186, 6.867, 15.509], [7.612, 5.646, 7.644], [5.749, 5.58, 9.605], [9.173, 5.46, 5.575], [7.753, 1.562, 7.334], [2.057, 3.175, 7.563], [10.387, 9.056, 5.982], [0.369, 9.77, 10.189], [5.102, 0.3, 5.968], [9.411, 6.454, 11.461], [5.566, 8.991, 8.317], [2.103, 5.486, 12.373], [1.62, 8.764, 10.386], [10.37, 6.588, 14.551], [7.103, 7.134, 5.484], [8.77, 7.989, 11.543], [1.957, 2.213, 5.149], [8.035, 8.208, 15.336], [1.336, 4.87, 5.665], [5.794, 9.436, 9.827], [0.128, 6.16, 10.378], [3.738, 7.461, 13.286], [1.52, 7.835, 9.073], [2.857, 1.659, 9.557], [7.931, 3.49, 9.255], [4.886, 2.728, 19.035], [8.815, 3.838, 17.817], [8.424, 9.769, 20.647], [1.34, 7.222, 23.357], [1.553, 3.877, 17.532], [8.443, 4.484, 20.877], [8.34, 5.856, 24.832], [10.09, 4.557, 24.461], [4.842, 1.972, 23.36], [4.842, 5.853, 24.829], [9.896, 5.924, 20.776], [8.328, 1.711, 21.254], [1.51, 2.912, 19.538], [10.34, 5.149, 17.598], [6.588, 9.805, 24.459], [6.593, 4.56, 24.459], [6.288, 3.967, 19.799], [6.637, 0.278, 20.703], [6.588, 8.333, 23.067], [4.974, 1.629, 17.147], [1.339, 1.971, 23.361], [1.046, 7.104, 21.063], [1.339, 8.662, 24.882], [8.338, 0.604, 24.836], [4.878, 8.122, 19.73], [10.098, 0.308, 20.716], [10.088, 9.807, 24.46], [3.091, 3.082, 23.075], [10.09, 3.083, 23.073], [8.337, 8.662, 24.879], [4.843, 3.413, 24.886], [2.946, 1.477, 19.002], [10.126, 1.797, 19.303], [5.106, 6.943, 21.308], [6.304, 9.463, 19.054], [4.836, 0.603, 24.831], [10.09, 8.332, 23.069], [3.09, 8.334, 23.069], [6.291, 6.747, 19.041], [8.339, 7.221, 23.354], [3.053, 5.387, 17.999], [0.25, 1.406, 15.61], [4.839, 7.221, 23.355], [3.091, 4.557, 24.462], [3.201, 9.302, 19.196], [1.341, 5.852, 24.83], [9.434, 6.517, 18.847], [6.675, 5.724, 20.74], [8.235, 7.015, 21.253], [3.27, 3.967, 19.585], [1.578, 8.079, 19.402], [3.326, 6.834, 19.319], [8.341, 3.414, 24.886], [1.342, 9.752, 20.874], [10.087, 5.804, 22.874], [4.811, 1.714, 20.969], [8.34, 1.97, 23.361], [0.005, 9.355, 18.729], [1.339, 3.41, 24.889], [3.082, 0.555, 22.875], [3.488, 2.546, 14.688], [3.09, 5.806, 22.875], [10.086, 0.554, 22.876], [3.141, 0.264, 20.724], [4.839, 8.661, 24.883], [6.587, 0.555, 22.875], [8.25, 2.981, 19.558], [4.863, 9.663, 21.124], [1.337, 0.602, 24.834], [6.592, 5.805, 22.872], [6.593, 3.084, 23.072], [3.088, 9.808, 24.46], [9.104, 2.527, 15.247], [2.833, 4.05, 13.519], [6.311, 0.135, 16.913], [7.398, 4.558, 12.761], [0.014, 0.01, 17.07], [9.571, 2.26, 12.054], [3.189, 8.241, 16.006], [2.439, 10.094, 15.683], [9.631, 7.84, 15.286], [1.458, 1.827, 21.237], [2.115, 1.166, 12.011], [4.788, 4.249, 17.531], [2.664, 1.733, 16.67], [2.245, 0.278, 13.794], [0.365, 4.528, 19.706], [1.326, 6.631, 17.849], [6.795, 1.596, 19.115], [8.214, 8.308, 18.771], [7.862, 9.331, 16.528], [5.481, 2.916, 14.94], [6.147, 5.616, 16.724], [10.288, 5.338, 15.568], [3.833, 6.424, 16.437], [7.402, 3.564, 14.722]]}, "structure_after_r2SCAN": {"cell_angstrom": [10.5, 10.5, 30.0], "elements": "O O O O O O O O O O Si O O Si O Si O Si Si Si O O Si O Si Si O O O O O O O O O Si Si Si Si O O O O Si Si Si Si O O O O O O Si O Si Si Si O Si Si O O O Si O O O O O O O Hf O O Hf O O O Hf Hf O Hf O Hf Hf Hf Hf O Hf O O Hf O O O Hf Hf Hf O O O O O O O O O O O O Hf Hf O Hf Hf O O O Hf O O Hf O O O O O Hf O O O O O O Hf O O Hf O O O O Hf Hg Hg Hg Hg Hg Hg Hg O O O O O Hg Hg O O O Hg O Hg Hg O O O", "tags": "000000101001100110010111001110000001011111110011010100101011101010111111111211222211112211212122112222211112221211221211111121212122122122112222111111111111111111111111", "positions_angstrom": [[5.554, 1.892, 6.087], [6.562, 4.452, 5.579], [10.26, 9.547, 7.525], [0.335, 1.472, 8.643], [4.855, 10.169, 7.452], [3.696, 0.195, 5.111], [1.339, 7.06, 14.101], [0.95, 10.071, 5.198], [4.138, 6.915, 10.883], [6.982, 8.707, 7.553], [5.445, 3.518, 6.381], [6.267, 7.693, 12.265], [4.638, 0.694, 11.431], [2.313, 3.588, 6.015], [0.058, 5.784, 7.79], [4.302, 6.371, 9.37], [5.326, 5.23, 12.753], [0.138, 5.9, 6.176], [1.889, 1.726, 8.247], [7.579, 8.624, 12.222], [4.656, 7.613, 8.357], [2.767, 5.704, 9.004], [4.977, 6.719, 12.284], [9.722, 6.075, 12.857], [2.177, 0.62, 5.571], [10.296, 10.442, 8.853], [8.134, 8.833, 13.718], [2.958, 9.663, 10.224], [6.559, 1.533, 10.027], [8.821, 9.131, 5.494], [3.919, 3.954, 5.924], [5.776, 3.847, 7.971], [0.394, 7.495, 5.826], [2.238, 0.575, 7.18], [6.264, 9.827, 5.311], [6.054, 0.213, 10.775], [7.304, 8.705, 5.939], [3.136, 0.68, 10.794], [1.149, 6.233, 8.996], [1.593, 7.994, 11.719], [8.788, 0.553, 9.343], [8.154, 5.425, 10.806], [7.144, 10.152, 11.834], [2.252, 6.919, 12.75], [7.601, 5.665, 6.022], [6.919, 4.729, 8.775], [7.737, 1.813, 8.934], [6.924, 7.15, 15.346], [7.612, 5.646, 7.644], [5.733, 5.556, 9.589], [9.173, 5.46, 5.575], [7.582, 1.34, 7.414], [2.057, 3.175, 7.563], [10.387, 9.056, 5.982], [0.364, 9.743, 10.172], [5.102, 0.3, 5.968], [9.36, 6.399, 11.263], [5.566, 8.991, 8.317], [2.152, 5.393, 12.242], [1.642, 8.748, 10.293], [10.4, 6.325, 14.328], [7.103, 7.134, 5.484], [8.751, 7.94, 11.3], [1.957, 2.213, 5.149], [8.161, 8.133, 15.167], [1.336, 4.87, 5.665], [5.819, 9.45, 9.817], [0.164, 6.106, 10.316], [3.758, 7.364, 13.23], [1.508, 7.824, 8.982], [2.875, 1.673, 9.539], [7.931, 3.442, 9.17], [5.182, 2.543, 18.74], [9.096, 3.559, 17.467], [8.734, 9.538, 20.334], [1.658, 6.994, 23.026], [1.805, 3.642, 17.21], [8.736, 4.256, 20.578], [8.658, 5.628, 24.502], [10.409, 4.329, 24.131], [5.161, 1.745, 23.029], [5.161, 5.626, 24.498], [10.208, 5.686, 20.461], [8.65, 1.476, 20.92], [1.779, 2.672, 19.219], [10.597, 4.888, 17.261], [6.907, 9.578, 24.128], [6.911, 4.332, 24.129], [6.599, 3.771, 19.462], [6.966, 0.068, 20.395], [6.907, 8.105, 22.736], [5.251, 1.467, 16.877], [1.658, 1.743, 23.03], [1.36, 6.865, 20.699], [1.657, 8.434, 24.551], [8.656, 0.376, 24.506], [5.178, 7.918, 19.409], [10.415, 0.07, 20.404], [10.406, 9.58, 24.129], [3.409, 2.855, 22.745], [10.409, 2.855, 22.743], [8.655, 8.435, 24.548], [5.162, 3.185, 24.556], [3.222, 1.262, 18.677], [10.436, 1.546, 18.971], [5.401, 6.714, 20.958], [6.665, 9.223, 18.733], [5.155, 0.376, 24.501], [10.409, 8.105, 22.739], [3.408, 8.106, 22.739], [6.625, 6.549, 18.704], [8.658, 6.993, 23.024], [3.289, 5.139, 17.676], [0.367, 1.204, 15.316], [5.158, 6.994, 23.024], [3.41, 4.329, 24.131], [3.514, 9.104, 18.879], [1.659, 5.624, 24.499], [9.643, 6.237, 18.521], [6.994, 5.5, 20.438], [8.553, 6.788, 20.918], [3.538, 3.751, 19.259], [1.886, 7.879, 19.07], [3.654, 6.645, 18.902], [8.659, 3.186, 24.556], [1.66, 9.519, 20.548], [10.406, 5.576, 22.544], [5.109, 1.512, 20.636], [8.659, 1.743, 23.031], [0.275, 9.119, 18.437], [1.658, 3.183, 24.559], [3.401, 0.327, 22.544], [3.628, 2.387, 14.444], [3.408, 5.578, 22.545], [10.404, 0.327, 22.546], [3.448, 0.057, 20.406], [5.158, 8.434, 24.552], [6.906, 0.328, 22.545], [8.565, 2.761, 19.251], [5.188, 9.464, 20.776], [1.655, 0.375, 24.503], [6.91, 5.577, 22.541], [6.911, 2.856, 22.742], [3.407, 9.581, 24.129], [9.217, 2.364, 15.04], [2.905, 3.948, 13.382], [6.665, 0.071, 16.623], [7.442, 4.394, 12.494], [0.22, -0.166, 16.809], [9.536, 2.106, 11.927], [3.322, 7.967, 15.753], [2.581, 9.838, 15.519], [9.581, 7.363, 15.273], [1.761, 1.593, 20.909], [2.058, 1.057, 11.944], [5.066, 4.075, 17.207], [2.935, 1.48, 16.408], [2.266, 0.093, 13.681], [0.603, 4.265, 19.374], [1.552, 6.382, 17.566], [7.104, 1.384, 18.809], [8.478, 8.021, 18.486], [8.243, 9.322, 16.295], [5.61, 2.821, 14.683], [6.275, 5.534, 16.379], [10.51, 4.982, 15.208], [3.924, 6.086, 15.988], [7.537, 3.473, 14.47]]}, "run_times": ["melt and quench of 2 cells with the learned potential PET-MAD, 64 runs (168 atoms): 2,185 to 7,542 s each on 4 vCPUs (AMD EPYC, Intel Xeon).", "r²SCAN relaxation, 117 runs (168 atoms): 182 to 1,627 s each on 16 vCPUs (AMD EPYC, Intel Xeon).", "HSE06 single point, 3 runs (168 atoms): 560 to 1,955 s each on 16 vCPUs (AMD EPYC, Intel Xeon)."]}